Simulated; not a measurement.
{"formula": "Au8Ga3", "space_group": "Cmmm", "property": "plasma frequency and Fermi velocity", "method": {"name": "r²SCAN", "program": "The DFT code and BoltzTraP2 26.3.1", "known_error": "In our tests on 28 metals, its plasma frequencies missed the measured ones by 13% in the median and were mostly too high, most of all in the magnets Fe and FeSn, at 1.7 and 2.6 times the measured."}, "notes": ["BoltzTraP2 interpolated the bands from 16549 irreducible k-points. The sums over the Fermi surface are at 300 K, without spin–orbit coupling. The plasma frequency is Drude's, unscreened. All electrons are taken to have one mean free path λ, which isn't calculated. Correlations that make electrons heavier are left out."], "caution": "The crystal's structure or ground state is in some doubt; see the notes after the results.", "structure": {"cell": {"a": 7.743, "b": 8.44, "c": 6.477}, "sites": [["Au", "8n", 0, 0.252, 0.2242], ["Au", "8o", 0.2666, 0, 0.2491], ["Ga", "2a", 0, 0, 0], ["Ga", "4f", 0.25, 0.25, 0.5]], "relaxed_in": "r²SCAN", "starting_structure": "a calculated one from the Alexandria database"}, "values": {"plasma_frequency_eV": 6.69, "rms_fermi_velocity_1e5_m_per_s": 10.3, "resistivity_times_mean_free_path_1e-16_ohm_m2": 12.1, "lowest_plasma_frequency_eV": 6.41, "highest_plasma_frequency_eV": 6.99, "resistivity_times_mean_free_path_along_best_axis_1e-16_ohm_m2": 11.4, "resistivity_times_mean_free_path_along_worst_axis_1e-16_ohm_m2": 12.5}, "ground_state": {"method": "r²SCAN", "program": "dft", "energy_above_hull_meV_per_atom": 73, "magnetic_order": "none"}, "notes_on_the_results": {"notes": ["The plasma frequency is 6.99 eV along c, 6.66 along a and 6.41 along b, with a root mean square of 6.69. On their own k-mesh, these sums have 0.31 states per eV and atom at the Fermi level.", "The resistivity times λ is 11.4 × 10⁻¹⁶ Ω m² along c, 12.4 along b and 12.5 along a, with a harmonic mean of 12.1.", "The remaining notes are on the crystal's structure and ground state.", "Another structure of this formula, one built by analogy with a form of Au₈Al₃, in space group R-3c, lies 41 meV per atom below the crystal."]}, "run_times": {"this_property": ["r²SCAN single point with band energies, 45 runs (11 atoms, 200 k-points): from 12 s (bands at 75 k-points) to 90 s (bands at 320 k-points) on 16 vCPUs (Intel Xeon), summing to 29 min.", "BoltzTraP2, band interpolation and Boltzmann transport, 5 runs (11 atoms): from 10 s (7 bands, 75 irreducible k-points) to 64 s (8 bands, 2,974 irreducible k-points) on 4 vCPUs (AMD EPYC), summing to 2.1 min.", "BoltzTraP2, band interpolation and Boltzmann transport, 2 runs (11 atoms, 8 bands): 4.1 min (8,092 irreducible k-points) and 19 min (16,549 irreducible k-points) on 32 vCPUs.", "Together these used 20 vCPU-hours."]}}